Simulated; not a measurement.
{"defect": "a dangling bond on N, backed by two Si", "passivant": "H", "place": "2.6 Å into the amorphous Si₃N₄ from interface 2, the N face, (000-1), of Al₀.₂₅Ga₀.₇₅N under Si₃N₄", "stack": "Si₃N₄ on the polar faces of Al₀.₂₅Ga₀.₇₅N", "series": ["one dangling bond's passivants (at H176, a dangling bond on N, backed by two Si) in a stack of Si₃N₄ on the polar faces of Al₀.₂₅Ga₀.₇₅N, by the passivant", "H on the dangling bonds in a stack of Si₃N₄ on the polar faces of Al₀.₂₅Ga₀.₇₅N", "H, at the dangling bond that H176 leaves in a stack of Si₃N₄ on the polar faces of Al₀.₂₅Ga₀.₇₅N, and in stacks of the same bonding, by the channel's share of Al"], "model": "The clean cell has 292 atoms and is 11.5 × 11.5 Å in the plane. It repeats 12 Å of Al₀.₂₅Ga₀.₇₅N and 11 Å of amorphous Si₃N₄, with no vacuum. In the plane the Al₀.₂₅Ga₀.₇₅N has r²SCAN's lattice constant of GaN (a = 3.184 Å). About a quarter of each plane's cations are Al, at random, but its band edges are an ordered alloy's. The film is one small network of about 3.0 g/cm³, which stands in for the glass. 10% of its atoms are H, which its band edges and permittivity leave out. Interface 1 has ten Ga–N and three Al–N bonds to the film. Interface 2 has seven N–Si bonds to the film, with three threefold N atoms left unbonded to it. Both faces' bonding was chosen by counting electrons, to fill every bond and to offset the crystal's polarisation. In r²SCAN the highest filled level, which lies mostly on N in the film, is 0.5 eV over the channel's valence edge. The cell has one twofold N atom, five fourfold N atoms and one fivefold Si atom. The cell has the bonds of a model of Si₃N₄ on the polar faces of GaN. That is one of 48 networks that were annealed by switching bonds under a model of springs, with 21 H atoms on chosen sorts of site. The learned potential PET-MAD relaxed the lowest, and r²SCAN chose among eight for a low energy, a clean gap, a small field in the channel and a usual density. The cell was aged until 47 anneals and pushes with PET-MAD proposed nothing that r²SCAN put 0.01 eV lower. r²SCAN then relaxed its atoms and its period. A real interface has many local structures, and this is only one.", "method": "Plane-wave PAW DFT in our DFT code, with waves that fade out about a cutoff of 510 eV and end at 561, the one k-point (¼, ¼, ¼) and 0.01 eV of Gaussian smearing. The meta-GGA r²SCAN and the screened hybrid HSE06 each relaxed all the atoms, at a fixed lattice. The learned potential PET-MAD, which knows no charge, relaxed 11 starts of the bare defect and 14 with the passivant, and proposed their forms. Rough neutral single points, and then the relaxed states' orbitals, suggested which charges could be stable with the Fermi level between about 0.3 and 5.0 eV on HSE06's scale below. No charge past ±4 was tried, nor past ±2 in a cell that differs from the clean one only by an O atom or an added H. r²SCAN relaxed the likeliest forms, and any that were built by rule, with the charge +1, 0 or −1 when bare and +2, +1 or 0 with the passivant. In each charge that the passivated one held, it also relaxed any new form among the lowest two that another learned potential found from those forms and 32 or more distortions. A state of the lone interstitial had counted only by a dangling bond that the defect had made further out, so its charge and those beside it then had two more rounds of the search from distortions. HSE06 relaxed the lowest of them, and further starts. Each charge's lowest state was then solved again with a free spin and a search for lower electronic states. A charge counts only if it stays at the defect, and its periodic images are removed by this study's own solution of Komsa and Pasquarello's model for layered dielectrics. The single points are only of the charges that HSE06 holds. So small a cell can't show a shallow level. A layer's band edges are calculated apart, in the same functional on a k-mesh, and lined up by the potential at its inner atoms. They are the bulk material's, and lack a thin layer's confinement, though a monolayer's are those of the lone sheet. A crystal's have r²SCAN's shift from spin–orbit coupling, which nothing else has, and a glass's lie in the tails of its bands. No energy has vibrations or temperature.", "known_errors": "Against 10 measured activation energies of H₂'s reaction with dangling bonds and of the H's loss, with zero-point terms, HSE06 was 0.35 eV off on average (16% of their size). That missed our marks, but beat predicting no change between like cases. The others' mean misses were: HISS 0.36 eV (17%), r²SCAN 0.39 eV (18%). At the Si and Ge of a channel, its barriers counted from H₂ in the gas were on average 0.33 eV too low (21%), and its energies to free an H atom 0.48 eV too high (18%). Some of the measured barriers count from H₂ dissolved in the oxide, which could move that first error by 0.1 eV (6%) either way. Those are all in Si, SiGe, SiC or SiO₂, and no other material's, passivant's or step's energy was checked. r²SCAN's anharmonic X–H stretches were on average 2.6% from 12 measured ones, some of them on free surfaces. That failed our check, as it did no better between like cases than predicting no change. Against 10 measured levels of dangling bonds at Si and SiC under SiO₂, HSE06 was 0.58 eV off on average (28% of the gap). That failed our check, as it did no better between like cases than predicting no change. On Si its +1/0 levels were on average 0.31 eV too low (28%), and its 0/−1 levels 0.13 eV too high (12%). On SiC those of a C adatom over a second-layer C, which may not be the measured centre, were 2.01 eV too high (62%). On the hollow site, which was tried afterwards, its +1/0 level was 0.43 eV too low (13%), and its 0/−1 level 0.92 eV too high (28%). Against 46 measured levels of main-group defects in bulk crystals, placed in the middle of such stacks' channels, HSE06 gave a value for 43, and was 0.13 eV off on average (7% of the gap). That missed our marks, but beat predicting no change between like cases. Against 24 measured levels of transition metals placed likewise, HSE06 was 0.18 eV off on average (13% of the gap). That passed our check. Against 9 measured levels in insulators, which are less surely assigned, HSE06 gave a value for 7, and was 0.54 eV off on average (8% of the insulator's calculated gap), mostly too low. That missed our marks, but beat predicting no change between like cases. Against 36 measured valence offsets at insulators, HSE06 was 0.73 eV off on average (36% of their size), mostly too low. That missed our marks, but beat predicting no change between like cases. HSE06's isotropic hyperfine couplings were a median of 22% from 9 measured ones. That missed our marks, but beat predicting no change between like cases. This stack's HSE06 barrier for holes from Al₀.₂₅Ga₀.₇₅N into amorphous Si₃N₄, at its (0001) face, is 0.83 eV (19% of the latter layer's calculated gap) under one laboratory's measurement. This stack's HSE06 barrier for electrons from Al₀.₂₅Ga₀.₇₅N into amorphous Si₃N₄, at its (0001) face, is 0.70 eV (94%) over one laboratory's measurement. At the nitride's K centre (a dangling bond on Si with three N behind it), HSE06 had the neutral's spin on that Si, as measured, at 6 of 6 sites, and the measured negative U at 2 of 6 sites (with no value at 1). The mean of its two levels was 1.22 eV too low (27% of the gap). This is no independent check. A 4×4 k-mesh moved r²SCAN's formation energies of seven defects by up to 0.03 eV (about 1%) in a stack on Si that is 12 Å wide, and a Si vacancy's by 0.18 eV (about 5%) in one of 11 Å. The search for forms had one round unless the method says two, and it can miss a lower one, above all in a glass. After one round, a harder search put some charge over 0.1 eV lower in r²SCAN in 18 of 70 random defects, by 0.55 eV on average (19% of those formation energies) and up to 1.3. After two, a third round did so in 8 of 50 others, by 0.47 eV on average (23% of those formation energies) and up to 1.0. A state with fewer than two unpaired electrons had our DFT code's light search for lower electronic states, and its standard one lowered none of 180 such states. In 139 defects, VASP's r²SCAN levels on the same structures differed by 0.02 eV on average (0.8% of the first layer's HSE06 gap). In 73 cases drawn at random, a wider search from another seed found a passivated form over 0.1 eV lower in r²SCAN for 21, by up to 3.44 eV (74% of its binding energy). In 69 cases, VASP's r²SCAN binding energy on the same structures differed by 0.03 eV on average (0.5%).", "notes": ["The passivated site is the clean stack's own, which was built round this H.", "In each charge the search preferred forms in which the passivant stays as a cap on that atom. One with other bonds can be lower.", "At the valence edge the capped site is only metastable, as HSE06 puts it 2.54 eV over the bare defect and a separate proton. The energies given are the capped site's, and no form with the H as a proton beside the bare defect is counted.", "The lone interstitial: In HSE06's charge +1 it brings the new bond N245–H293. In HSE06's charge −1 it brings the new bonds H164–N175 and Si224–H293. In HSE06's charge 0 the defect's rebonding has left Si196 short of a bond, about 7 Å away and 0.7 Å into the amorphous Si₃N₄ from interface 2, the N face, (000-1), of Al₀.₂₅Ga₀.₇₅N under Si₃N₄. In HSE06's charge 0 the defect's rebonding has left Si224 short of a bond, about 4 Å away and 2.4 Å into the amorphous Si₃N₄ from interface 2, the N face, (000-1), of Al₀.₂₅Ga₀.₇₅N under Si₃N₄. In charge 0 an unpaired electron is centred there. A carrier on such an atom counts as staying at the defect, but the place given and the model of the images don't follow it there. In HSE06's charge −1 one of the stack's own H atoms has left its bond (N6–H164), which makes another defect. Its energy and levels include that reaction.", "In HSE06 the valence band of amorphous Si₃N₄ reaches into the gap of Al₀.₂₅Ga₀.₇₅N, to 0.59 eV, so a level or a Fermi level under that lies in that band.", "With the passivant: Other charges were tried only in r²SCAN, which gave none that HSE06 took up. This cell can't show a shallow level.", "The interstitial H that some binding energies count from isn't at the named place in every charge. In HSE06 its charge −1 lies 3.3 Å into the amorphous Si₃N₄."], "conventions": "Edges, levels and orbitals count from each functional's own valence edge of Al₀.₂₅Ga₀.₇₅N, where that layer comes nearest to the bare defect, though a lone interstitial inside that layer counts from the edge at its own place. A built-in field makes that edge vary with depth, which moves any energy that changes the charge. A binding energy is what it takes to remove the passivant, and a reaction energy is negative where passivation gives energy off. An energy at an edge or at mid-gap has the Fermi level there in Al₀.₂₅Ga₀.₇₅N, and each defect in its lowest held charge. Atoms keep their numbers in the clean stack, added ones follow those, and z runs across the layers. Each near atom is at its periodic image nearest the defect, so a bond may cross the cell's edge. An IAO charge is an atom's charge in our DFT code's intrinsic atomic orbitals.", "band_edges_eV": {"HSE06": {"Al₀.₂₅Ga₀.₇₅N": {"valence": 0.0, "conduction": 3.72}, "amorphous Si₃N₄": {"valence": 0.59, "conduction": 5.04}}, "HISS": {"Al₀.₂₅Ga₀.₇₅N": {"valence": 0.0, "conduction": 4.6}, "amorphous Si₃N₄": {"valence": 0.54, "conduction": 5.82}}, "TASK": {"Al₀.₂₅Ga₀.₇₅N": {"valence": 0.0, "conduction": 3.68}, "amorphous Si₃N₄": {"valence": 0.68, "conduction": 5.19}}, "r²SCAN": {"Al₀.₂₅Ga₀.₇₅N": {"valence": 0.0, "conduction": 2.9}, "amorphous Si₃N₄": {"valence": 0.67, "conduction": 4.22}}, "G₀W₀ from HSE06, in the bulk crystal, on HSE06's scale, with no like correction to the defect's levels": {"known_error": "G₀W₀'s edges aren't shown to be better than the hybrids'. It has no vertex terms or vibrations, its gap of Si is 1.41 eV, or 26% over the 1.12 measured at room temperature, and a start from r²SCAN made seven crystals' gaps 6 to 15% narrower.", "Al₀.₂₅Ga₀.₇₅N": {"valence": -0.83, "conduction": 3.66}}}, "binding_energy_eV": {"against a free H atom": {"with both in charge 0": {"HSE06": 4.19, "HISS": 4.29, "r²SCAN": 4.1}, "at the valence edge": {"HSE06": 2.04, "HISS": 1.8, "r²SCAN": 2.74}, "at mid-gap": {"HSE06": 3.9, "HISS": 4.1, "r²SCAN": 4.1}, "at the conduction edge": {"HSE06": 2.64, "HISS": 2.31, "r²SCAN": 2.95}}, "against interstitial H, as found at one place 5.7 Å into the amorphous Si₃N₄": {"at the valence edge, where HSE06 gives that the charge +1": {"HSE06": -2.54, "r²SCAN": -1.35}, "at mid-gap, where HSE06 gives that the charge +1": {"HSE06": 1.18, "r²SCAN": 1.46}, "at the conduction edge, where HSE06 gives that the charge −1": {"HSE06": -0.34, "r²SCAN": 0.15}}}, "reaction_energy_at_mid-gap_eV": {"exchanging atoms with H₂ molecules": {"HSE06": -1.64, "HISS": -1.84, "r²SCAN": -1.76}}, "effect on the gap of Al₀.₂₅Ga₀.₇₅N": {"bare, it has a deep level in the gap; with the passivant, it is neutral across the gap": ["HSE06", "HISS", "r²SCAN"]}, "lowest_held_charges_as_the_Fermi_level_rises_through_that_gap": {"bare": {"HSE06": ["+1", "0", "−1"], "HISS": ["+1", "0", "−1"], "TASK": ["+1", "0", "−1"], "r²SCAN": ["+1", "0", "−1"]}, "passivated": {"HSE06": ["0"], "HISS": ["0"], "r²SCAN": ["0"]}}, "charge_transition_levels_eV": {"bare": {"+1/0": {"HSE06": 2.15, "HISS": 2.49, "TASK": 1.39, "r²SCAN": 1.36}, "0/−1": {"HSE06": 2.17, "HISS": 2.62, "TASK": 1.92, "r²SCAN": 1.76}}, "passivated": "No deep level was found."}, "agreement_of_the_functionals": {"spread_of_the_binding_energy_at_mid-gap": "0.20 eV, or 5% of HSE06's binding energy", "all_give_the_reaction_with_the_elements_one_sign": true, "all_give_one_effect_on_the_gap": true}, "bare_at_mid-gap_in_HSE06": [{"charge": "+1", "net_spin_moment_mu_B": 0, "atoms": [{"atom": "N175", "bonds_angstrom": {"N260": 1.513, "Si209": 1.865, "Si224": 1.944}, "bond_angles_degrees": [105.7, 108.2, 135.0], "iao_charge": -0.7, "iao_charge_in_the_clean_stack": -0.99}], "new_bonds_angstrom": {"N175–N260": 1.51}, "largest_move_of_a_host_atom_angstrom": {"within 5 Å": 0.66, "beyond": 0.18}, "included_correction_for_periodic_images_eV": 0.13}], "passivated_in_HSE06": [{"charge": "0", "net_spin_moment_mu_B": 0, "atoms": [{"atom": "N175", "bonds_angstrom": {"H176": 1.019, "Si209": 1.791, "Si224": 1.853}, "bond_angles_degrees": [105.2, 107.5, 137.3], "iao_charge": -0.99, "iao_charge_in_the_clean_stack": -0.99}, {"atom": "H176", "bonds_angstrom": {"N175": 1.019}, "iao_charge": 0.3, "iao_charge_in_the_clean_stack": 0.3}], "distances_across_the_defect_angstrom": {"N175–H176": 1.02}, "largest_move_of_a_host_atom_angstrom": {"within 5 Å": 0.0, "beyond": 0.0}, "included_correction_for_periodic_images_eV": 0.0, "near_atoms_angstrom": {"H176": [-0.27, 0.43, -0.03], "N175": [0.27, -0.43, 0.03], "Si209": [-0.59, -1.55, 1.12], "Si224": [1.18, -0.53, -1.59], "N260": [-2.0, -0.02, -1.2], "N171": [-0.45, 2.1, -0.94], "Si216": [1.3, 2.27, -0.95], "H164": [1.47, 0.89, 2.24], "Si233": [-1.33, -1.28, -2.15], "N265": [1.69, 1.05, -2.19], "Si207": [-1.79, 1.51, -1.89], "H172": [-0.81, 2.91, -0.42], "N246": [-2.36, -1.76, 0.84], "N254": [0.35, -2.96, 0.81], "N245": [0.18, -1.04, -2.93], "N288": [2.14, -1.93, -1.25], "Si230": [-3.21, -0.42, -0.05], "H162": [-1.68, 1.66, 2.22], "Si190": [0.7, -3.13, -0.9]}}], "hydrogen's_vibrations_in_r²SCAN": {"charge": "0", "stretches_with_only_that_bond's_atoms_moving_per_cm": [{"bond": "N175–H176", "length_angstrom": 1.021, "with_H": {"harmonic": 3331, "anharmonic_fundamental": 3120}, "with_D": {"harmonic": 2434, "anharmonic_fundamental": 2321}}], "harmonic_modes_of_its_H_with_all_other_atoms_held_per_cm": [813, 1269, 3227], "their_zero_point_energy_eV": {"H": 0.329, "D": 0.233}}, "higher_forms_with_the_passivant": {"charge 0": {"r²SCAN": [{"eV_higher": 0.31, "net_spin_moment_mu_B": 0}]}}, "charges_tried_and_not_held_with_the_passivant": {"r²SCAN": {"+2": "a hole lay in the stack's own filled states, wholly or in part", "+1": "a hole lay in the stack's own filled states, wholly or in part"}}, "run_times": ["r²SCAN relaxation in our DFT code, 37 runs (291 to 293 atoms): 58 to 839 s each on 16 vCPUs (AMD EPYC, AMD EPYC 9755, Intel Xeon, Intel Xeon 6975P-C).", "search of the defect's forms with the learned potential PET-MAD, 4 runs (291 to 293 atoms): 315 to 636 s each on 16 vCPUs (AMD EPYC).", "r²SCAN single point with a search for lower states in our DFT code, 8 runs (291 to 293 atoms): 137 to 389 s each on 16 vCPUs (AMD EPYC, AMD EPYC 9755, Intel Xeon, Intel Xeon 6975P-C).", "r²SCAN rough single points on the proposed forms in our DFT code, 7 runs (291 to 293 atoms): 30 to 374 s each on 16 vCPUs (AMD EPYC, Intel Xeon).", "HSE06 relaxation in our DFT code, 7 runs (291 to 293 atoms): 342 to 1,203 s each on 16 vCPUs (AMD EPYC, AMD EPYC 9755, Intel Xeon, Intel Xeon 6975P-C).", "HSE06 single point with a search for lower states in our DFT code (292 atoms): 37 s on one H200.", "HSE06 relaxation in our DFT code, 2 runs (291 to 293 atoms): 578 to 917 s each on 32 vCPUs (AMD EPYC, Intel Xeon).", "HSE06 single point with a search for lower states in our DFT code, 7 runs (291 to 293 atoms): 617 to 1,466 s each on 32 vCPUs (AMD EPYC, AMD EPYC 9755, Intel Xeon).", "HISS single point with a search for lower states in our DFT code, 4 runs (291 to 292 atoms): 713 to 1,009 s each on 32 vCPUs (AMD EPYC, Intel Xeon).", "HISS single point with a search for lower states in our DFT code (292 atoms): 59 s on one H200.", "TASK single point with a search for lower states in our DFT code, 4 runs (291 to 292 atoms): 134 to 437 s each on 16 vCPUs (AMD EPYC, AMD EPYC 9755, Intel Xeon 6975P-C).", "relaxations with a learned potential, and not DFT, 11 runs (292 to 293 atoms): 6 to 20 s each on one shared H100.", "r²SCAN displacements of hydrogen in our DFT code (292 atoms): 640 s on 16 vCPUs (Intel Xeon 6975P-C).", "r²SCAN relaxation in our DFT code, 10 runs (292 to 293 atoms): 12 to 26 s each on one H100.", "r²SCAN single point with a search for lower states in our DFT code, 3 runs (293 atoms): 14 to 20 s each on one H100.", "HSE06 relaxation in our DFT code, 3 runs (293 atoms): 18 to 31 s each on one H100.", "HSE06 single point with a search for lower states in our DFT code (293 atoms): 40 s on one H100."]}